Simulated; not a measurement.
{"formula": "PbO2", "space_group": "Pbcn", "property": "point defect", "of": {"defect": "Pb vacancy"}, "method": {"name": "r²SCAN supercell at one k-point, searched from several starting structures in PBEsol, corrected for its size, and set against HSE06's band edges", "program": "VASP 6.6.1, with our DFT code for the band edges and the permittivity, and pydefect 0.10.1 for the correction", "known_error": "This sort of defect wasn't checked systematically, but donors' levels deeper than 0.1 eV were 0.4 eV from measured ones on average, and anion vacancies' 0.6 eV; formation energies were 0.5 eV off for Schottky and Frenkel pairs, nearly all in halides, and a like calculation of neutral oxygen vacancies was 0.8 eV off; those tests had no host whose gap r²SCAN closes."}, "notes": ["Charges from +4 to −4 were calculated, in a supercell of 48 atoms whose images lie 9.5 Å apart. There, at one mean-value k-point, away from Γ, VASP relaxed 68 defect structures with PBEsol, and then, with r²SCAN, the best at each charge that the defect held. A relaxation stops, often at its first step in the second functional, once it is predicted to gain under 4 meV more in the first or 8 meV in the second, and that gain is counted. One that runs out of steps may have up to 50 meV left. The size correction (after Kumagai and Oba) uses a static permittivity of 18 to 23 by axis, from our DFT code's perturbation theory with r²SCAN. That functional gives this crystal next to no gap, so the permittivity is a rough one, from a coarse k-mesh that avoids the points of high symmetry, and with the response to a field in HSE06.", "Only the nearest neighbours are listed, so longer bonds may be left out.", "The values leave out spin–orbit coupling."], "caution": "Some of these results are doubtful; see the notes after them.", "values": {"stable_charges": null, "transition_levels": null, "formation_energy_with_fermi_level_at_valence_band_top_eV": null, "formation_energy_with_fermi_level_in_mid_gap_eV": null}, "structure": {"cell": {"a": 5.044, "b": 5.949, "c": 5.479}, "sites": [["Pb", "4c", 0, 0.179, 0.25], ["O", "8d", 0.2325, 0.0958, 0.5722]], "relaxed_in": "r²SCAN", "starting_structure": "a measured one from the Crystallography Open Database"}, "ground_state": {"method": "r²SCAN", "program": "our DFT code", "energy_above_hull_meV_per_atom": 0, "magnetic_order": "none"}, "notes_on_the_results": {"notes": ["The band edges are HSE06's, by our DFT code, 0.2 eV apart. Aligned by the mean electrostatic potential, HSE06's valence-band top lies 0.69 eV below r²SCAN's, and its conduction-band bottom 0.46 eV below r²SCAN's, whose bands overlap by 0.03 eV with the supercell's settings. Since its bands meet or nearly do, r²SCAN's edges needn't be the same states as HSE06's, so whatever rests on them is rough. Unless it is said below, a deep level stays put while those edges move, so its depth changes by that edge's shift.", "The defect's levels aren't settled, since at a charge of +4 the whole cell rearranged. Started from the same rearrangement, the perfect supercell gains nothing that matters in PBEsol, so the rearrangement is the defect's own, and reaches too far for this cell.", "The study goes on without counting those runs of the defect, so none of the numbers below is settled. As the Fermi level rises through the gap, the defect's charge goes from +1 to 0. (+1/0) isn't settled: at a charge of +1, a further electron may well be held like the one before it, but this method can't show by how much. It isn't known whether the defect can turn negative.", "At a charge of −2, one O atom nearby moves 1.3 Å, and then has 1 O at 1.42 Å.", "Formation energy, not settled: 0.51 eV or less with the Fermi level in mid-gap (0.44 eV or less at the valence-band top and 0.51 eV or less at the conduction-band bottom), with a chemical potential, counted from the element at 0 K, of −2.39 eV for Pb, in equilibrium with solid Pb₃O₄ from the Materials Project. By these energies the crystal can't form from O₂ at 1000 K and 1 bar (−1.10 eV for O), so the growth that needs the least of that gas is taken, whether or not it is the best.", "At a charge of +4, +2, +1, 0 and −2 at least one starting structure didn't settle, or rearranged the whole cell, and is left out. At a charge of −2 or above, the vacancy's holes can bond the anions around it in many ways. So further starting structures brought those anions together, or moved one towards the empty site. The most promising new structures, if any, were also relaxed in r²SCAN, and count where it finds them clearly lower. A still lower one isn't ruled out. Not every starting structure settled in the search for a distortion that traps an electron at a charge of +4, so a lower state at a charge of +3 may have been missed.", "These further numbers aren't settled. Another state at a charge of +4 isn't counted, since the whole cell rearranged. If it is counted, then by r²SCAN's own states, at +4, +3, +2, +1, 0, −1, −2, −3 and −4, (+2/+1) lies 1.10 eV inside the conduction band, (+1/0) lies 1.52 eV inside the conduction band and the charge is +4 throughout the gap. The formation energy in mid-gap is then 0.39 eV, under the conditions of growth that favour the defect most.", "Another form of this crystal is 2 meV per atom lower, so this one may be unstable to a distortion that this supercell can't hold.", "The remaining notes are on the crystal's structure and ground state.", "The ground state's bands, in r²SCAN, touch or overlap only slightly, and that functional can close a real gap."]}, "run_times": {"this_property": ["Our DFT code, r²SCAN single point (12 atoms, 54 k-points): 4 s on 4 vCPUs (AMD EPYC 9R45).", "Our DFT code, HSE06 single point with band energies, 3 runs (12 atoms, 108 k-points, bands at 4 k-points): 75 to 94 s each on 16 vCPUs (AMD EPYC), summing to 4.3 min.", "Our DFT code, r²SCAN single point with band energies (12 atoms, 108 k-points, bands at 4 k-points): 5 s on 4 vCPUs (AMD EPYC 9R45).", "Our DFT code, r²SCAN DFPT permittivity and Born charges with their ground state, stopped by an error (12 atoms, 54 k-points): 2.1 min on 16 vCPUs (AMD EPYC).", "Our DFT code, HSE06 DFPT permittivity and Born charges with their ground state (12 atoms, 54 k-points): 6.7 min on 16 vCPUs (Intel Xeon 6975P-C).", "Our DFT code, r²SCAN DFPT Γ-point phonons with their ground state (12 atoms, 54 k-points): 12 min on 16 vCPUs (Intel Xeon).", "pydefect, finite-size charge corrections, 61 runs: 2 to 3 s each on 4 vCPUs (AMD EPYC), summing to 2.2 min.", "Its runs, timed or not, include those on the perfect crystal, and any on an element, but not those behind its hull of competing phases."]}}